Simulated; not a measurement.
{"formula": "In4Sn3O12", "space_group": "P1", "property": "surface energy and band edges", "of": {"face": "(1 -2 0)", "terminations": ["2 O, with O at 0.16 Å beneath it as cut", "O, with O at 0.09 Å and 3 O at 0.34 Å beneath it as cut"]}, "method": {"name": "r²SCAN on a slab", "program": "dft"}, "notes": ["The slab's two sides differ, so its energy and stress are their means, and any pair of numbers is in the order of the terminations.", "The slab is bare and stoichiometric. A learned potential (PET-OMat) chose its cut.", "The values leave out spin–orbit coupling.", "The remaining notes are on the crystal's structure and ground state.", "The gap of an oxide of Zn, Cd, In or tetravalent Sn in r²SCAN is often half the real one."], "caution": "Some of these results are doubtful; see the notes after them.", "values": {"mean_surface_energy_J_per_m2": null, "ionisation_energy_eV": null, "electron_affinity_eV": null}, "structure": {"cell": {"a": 6.184, "b": 6.242, "c": 6.273, "alpha": 99.47, "beta": 99.46, "gamma": 99.46}, "sites": [["In", "1a", 0, 0, 0], ["In", "1a", 0.0924, 0.5525, 0.2547], ["In", "1a", 0.5343, 0.2897, 0.18], ["In", "1a", 0.7058, 0.8153, 0.4666], ["Sn", "1a", 0.2558, 0.0831, 0.5444], ["Sn", "1a", 0.3968, 0.6902, 0.8627], ["Sn", "1a", 0.7922, 0.3746, 0.7243], ["O", "1a", 0.0781, 0.5859, 0.9063], ["O", "1a", 0.2159, 0.2647, 0.294], ["O", "1a", 0.3022, 0.7595, 0.5544], ["O", "1a", 0.3403, 0.0032, 0.9568], ["O", "1a", 0.4521, 0.373, 0.7511], ["O", "1a", 0.478, 0.6252, 0.1739], ["O", "1a", 0.574, 0.105, 0.4609], ["O", "1a", 0.7147, 0.7684, 0.8058], ["O", "1a", 0.8106, 0.2736, 0.0248], ["O", "1a", 0.8144, 0.4975, 0.4479], ["O", "1a", 0.9856, 0.1179, 0.6822], ["O", "1a", 0.9841, 0.8667, 0.2874]], "relaxed_in": "r²SCAN", "starting_structure": "a calculated one from the Materials Project", "slab": {"atoms": 114, "thickness_A": 17.6, "surface_cell": {"a": 6.27, "b": 12.91, "gamma": 76.3}}}, "ground_state": {"method": "r²SCAN", "program": "dft", "energy_above_hull_meV_per_atom": 40, "magnetic_order": "none"}, "notes_on_the_results": {"notes": ["As cut, the slab has an electric field inside, from a polar cut or from charge that passes between its sides, and it wasn't relaxed. Another termination of this face needn't have one. Such a field tilts a slab's levels, and makes its energy depend on its thickness. So its figures are unreliable, and none is given as a value.", "The cut breaks 7.6 In–O (2.10 to 2.22 Å) and 6.4 Sn–O (2.05 to 2.57 Å) bonds per nm², besides 1.3 In–O (2.70 Å) contacts, for the two new faces together."], "on_the_method": {"known_error": "None applies, since it gives no value."}}, "run_times": {"this_property": ["The learned potential PET-OMat, first guess at the structure, which DFT may not use (19 atoms): 10 s on 4 vCPUs (AMD EPYC).", "The learned potential PET-OMat, screening and relaxations of candidate slabs, 5 runs (at most 128 atoms): from 80 s (1 face) to 12 min (21 faces) on 16 vCPUs (AMD EPYC), summing to 20 min.", "r²SCAN single point, 25 runs: from 8 s (19 atoms, 81 k-points) to 12 min (171 atoms, 28 k-points, cell with vacuum) on 16 vCPUs, summing to 59 min.", "r²SCAN single point, 2 runs (19 atoms): 20 s (56 k-points) and 26 s (72 k-points) on 4 vCPUs (AMD EPYC).", "r²SCAN relaxation in a fixed cell, 6 runs (cell with vacuum): from 49 s (76 atoms, 6 k-points, 6 steps) to 3.1 min (171 atoms, 4 k-points, 6 steps) on 16 vCPUs (AMD EPYC), summing to 11 min.", "r²SCAN single point with band energies, 3 runs (cell with vacuum): from 3.1 min (114 atoms, 8 k-points, bands at 17 k-points) to 6.0 min (171 atoms, 6 k-points, bands at 17 k-points) on 16 vCPUs (AMD EPYC), summing to 13 min.", "r²SCAN single point with band energies, 2 runs (19 atoms, bands at 1 k-point): 13 s (36 k-points) and 20 s (48 k-points) on 4 vCPUs (AMD EPYC).", "HSE06 single point with band energies (19 atoms, 48 k-points, bands at 1 k-point): 44 s on 16 vCPUs (AMD EPYC).", "HSE06 single point, 2 runs (114 atoms, 2 k-points, cell with vacuum): 37 to 58 min each on 32 vCPUs.", "HSE06 single point (76 atoms, 2 k-points, cell with vacuum): 14 min on 16 vCPUs (AMD EPYC).", "Together these used 82 vCPU-hours.", "These runs were for 5 cuts of its faces together."]}}